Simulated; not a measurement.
{"formula": "Hf3Zr3MnBi2", "space_group": "P-62m", "property": "plasma frequency and Fermi velocity", "method": {"name": "r²SCAN", "program": "The DFT code and BoltzTraP2 26.3.1", "known_error": "In our tests on 28 metals, its plasma frequencies missed the measured ones by 13% in the median and were mostly too high, most of all in the magnets Fe and FeSn, at 1.7 and 2.6 times the measured."}, "notes": ["BoltzTraP2 interpolated the bands from 648 irreducible k-points. The sums over the Fermi surface are at 300 K, without spin–orbit coupling. The plasma frequency is Drude's, unscreened. All electrons are taken to have one mean free path λ, which isn't calculated. Correlations that make electrons heavier are left out.", "These are the figures of the magnetic order that is given, and can change much with that order.", "The remaining notes are on the crystal's structure and ground state.", "r²SCAN can give a metal moments that are too large, or that the real one lacks, and can choose the wrong order."], "caution": "Some of these results are doubtful; see the notes after them.", "structure": {"cell": {"a": 7.853, "c": 3.741}, "sites": [["Hf", "3f", 0.3869, 0, 0], ["Zr", "3g", 0.7592, 0, 0.5], ["Mn", "1a", 0, 0, 0], ["Bi", "2d", "1/3", "2/3", 0.5]], "relaxed_in": "r²SCAN", "starting_structure": "a calculated one from the Open Quantum Materials Database"}, "values": {"plasma_frequency_eV": 2.03, "rms_fermi_velocity_1e5_m_per_s": 2.82, "resistivity_times_mean_free_path_1e-16_ohm_m2": 35.5, "lowest_plasma_frequency_eV": 0.94, "highest_plasma_frequency_eV": 3.26, "resistivity_times_mean_free_path_along_best_axis_1e-16_ohm_m2": 14.1, "resistivity_times_mean_free_path_along_worst_axis_1e-16_ohm_m2": 149}, "ground_state": {"method": "r²SCAN", "program": "dft", "energy_above_hull_meV_per_atom": 88, "magnetic_order": "antiferromagnetic"}, "notes_on_the_results": {"notes": ["The plasma frequency is 0.94 eV in the ab plane and 3.26 along c, with a root mean square of 2.03. On their own k-mesh, these sums have 0.44 states per eV and atom at the Fermi level.", "The resistivity times λ is 149 × 10⁻¹⁶ Ω m² in the ab plane and 14.1 along c, with a harmonic mean of 35.5.", "Its free electrons move almost only along one direction. Such a metal often opens a gap by a Peierls distortion, which needs a larger cell or less symmetry than the relaxation allows.", "The remaining notes are on the crystal's structure and ground state.", "The crystal lies 88 meV per atom above another structure of this formula, one from OQMD in space group P-62m too but with its atoms arranged differently.", "In its magnetic order, a distortion shifts atoms by up to 0.01 Å, which is averaged out in the structure that is given."]}, "run_times": {"this_property": ["r²SCAN single point with band energies, 8 runs (18 atoms, 312 k-points, spin-polarised): from 85 s (bands at 48 k-points) to 13 min (bands at 320 k-points) on 16 vCPUs, summing to 42 min.", "BoltzTraP2, band interpolation and Boltzmann transport, 4 runs (18 atoms): from 3 s (22 bands, 48 irreducible k-points) to 11 s (24 bands, 648 irreducible k-points) on 4 vCPUs (Intel Xeon), summing to 22 s.", "Together these used 11 vCPU-hours."]}}